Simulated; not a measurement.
{"formula": "Na8Ga2O7", "space_group": "P2_1/c", "property": "spin–orbit splittings at the band edges", "method": {"name": "r²SCAN with spin–orbit coupling", "program": "dft", "known_error": "In our tests on 11 semiconductors with no atom heavier than tellurium, r²SCAN's split-off energies were typically 5% under the measured ones (in Carrier and Wei, arXiv:cond-mat/0403409), while its gaps are usually too narrow, and its spin splittings have had only one test against measurement (Sakano et al., arXiv:1205.3005)."}, "notes": ["The bands, and so the gap, were made self-consistent with spin–orbit coupling, with no atom moved.", "The crystal has an inversion, which with time reversal keeps every level twofold, so no band's spins are split.", "Coordinates of k are in the reciprocal axes of the conventional cell.", "The remaining notes are on the crystal's structure and ground state.", "The gap in r²SCAN is typically 20 to 30% too narrow, by our tests."], "values": {"r²SCAN_gap_without_the_coupling_eV": 2.99, "r²SCAN_gap_with_the_coupling_eV": 2.99, "valence_top_at": "near k = (0.5, 0.42, 0)", "conduction_bottom_at": "Γ", "valence_spin_splitting_meV": 0, "valence_spin_splitting_coefficient_α_eV_Å": 0, "conduction_spin_splitting_meV": 0, "conduction_spin_splitting_coefficient_α_eV_Å": 0}, "structure": {"cell": {"a": 8.611, "b": 10.914, "c": 9.969, "beta": 107.69}, "sites": [["Na", "4e", -0.0002, 0.2321, 0.1277], ["Na", "4e", 0.0687, 0.0281, 0.6434], ["Na", "4e", 0.1596, 0.5039, 0.4828], ["Na", "4e", 0.2132, 0.2502, 0.9294], ["Na", "4e", 0.2435, 0.5539, 0.7904], ["Na", "4e", 0.3824, 0.026, 0.5781], ["Na", "4e", 0.3946, 0.7402, 0.4679], ["Na", "4e", 0.4139, 0.0381, 0.8566], ["Ga", "4e", 0.1927, 0.7158, 0.154], ["Ga", "4e", 0.4068, 0.2026, 0.226], ["O", "4e", 0.0446, 0.6526, 0.6073], ["O", "4e", 0.1729, 0.616, 0.9976], ["O", "4e", 0.1784, 0.6184, 0.3013], ["O", "4e", 0.2503, 0.1757, 0.6834], ["O", "4e", 0.3979, 0.1115, 0.379], ["O", "4e", 0.394, 0.1106, 0.0675], ["O", "4e", 0.3971, 0.7021, 0.7175]], "relaxed_in": "r²SCAN", "starting_structure": "a measured one from the Crystallography Open Database"}, "ground_state": {"method": "r²SCAN", "program": "dft", "energy_above_hull_meV_per_atom": 0, "magnetic_order": "none"}, "notes_on_the_results": {"notes": ["Without the coupling, neither edge is a threefold level that lies clear of the other bands, so no split-off energy is given."]}, "run_times": {"this_property": ["r²SCAN+SOC single point with band energies (68 atoms, 12 k-points, with a search for the band edges over many further k-points): 83 s on 16 vCPUs (Intel Xeon)."]}}